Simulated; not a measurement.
{"step": "Co(acac)3* → Co(CH3C(O)CHC(CH2)O)(acac)2* + H*", "covered_by": "CH3*, 6 in the cell, or 4.0 a nm²", "abbreviations": {"acac": "acetylacetonate, C5H7O2"}, "face": "CoSi₂(111)", "about": "Part of a network of reactions for the thermal atomic layer deposition of CoSi2 on itself. The slab was cut from the crystal at rev-vdW-DF2's lattice (a = 5.349 Å), and is 10.7 Å thick, with its lowest 50% of atoms held and Si outermost. In rev-vdW-DF2 it had the lowest surface energy of 18 endings of 9 low-index faces that aren't polar, each in its smallest cell, at chemical potentials midway between those of the film's equilibria with its two neighbouring solids. In rev-vdW-DF2's tests of this slab with Cl, CO and an adatom, a finer k-mesh than the energies' moved an energy of adsorption by up to 0.02 eV (1.6%), a wider cell (where the site was the same) by 0.01 eV (1.2%), and more held layers by 0.09 eV (7.5%), where the percentages are of those energies' mean size.", "method": "Plane-wave PAW DFT in our DFT code. rev-vdW-DF2 made the structures and vibrations, from starts that learned potentials proposed, and r²SCAN+rVV10, optB88-vdW and RPBE are single points on those structures. optB88-vdW is close kin to rev-vdW-DF2, so their agreement shows little. RPBE has no dispersion, so it binds large fragments too weakly, to the slab and to each other. A star marks what is adsorbed. Energies are electronic, with no zero-point energy unless they say so. PET-MAD ran with D3 dispersion. The slab is Co48Si96, with its lowest 72 atoms held, in a cell of 1.49 nm² by 32.5 Å, with a dipole correction. Its k-mesh is 2×2 shifted for structures and 3×3 shifted for energies, which are extrapolated from a Gaussian smearing of 0.2 eV. Each energy had a search for lower electronic states. rev-vdW-DF2's also tested for a magnet, and the other methods have spin only where it found one. In a bond or a structure the slab's atoms are marked (s) and the layer's (l), and z is from the slab's highest atom under the layer alone. Atoms count as bonded within 1.22 times the sum of their covalent radii plus 0.1 Å, and hollows of different stacking aren't told apart. Wavenumbers are with the slab held still, so by the reduced mass the stretch of a bond to one of its atoms is too low, by up to about half where that atom is much the lighter. The layer is held still too, so the stretch of a heavy atom's bond to one of its light atoms can be several times too low. The layer's copies are spectators, and whatever the equation names is added to them. Every structure has that same count, which stay whole on the slab but are arranged anew, and its energy is taken against the layer alone, as its own search arranged it, which needn't be the lowest way. What is added can squeeze the spectators into the rest of a small cell, which can cost more than on a wide face at this coverage. Only a metal atom that is added, bare or in a complex, may bond to spectators, and not if one of its ligands is their like. Any other bond to one counts as another species, and so as another step. Whether such a layer would form, or last at a process's temperature, isn't tested here. Each reactant and product is at its lowest found, in a cell of its own with the whole layer. But Co(acac)3* was sought by landing the free molecule, so a lower form may lie behind a barrier. A path may pass through such a form, and the values still count from the given one.", "the_layer_alone_in_rev-vdW-DF2": {"copies_by_their_bonds": {"C to 1 Si": 6}}, "search": "The learned potential PET-MAD began 18 scans and 40 guesses with the bonds half made, tried tops in 112 further arrangements of the spectators, and refined the lowest. DFT tried 3 of its lowest paths, and a lower one may exist. Moves between sites, of the spectators too, are taken to be faster than the step.", "known_errors": ["Against 15 barriers of small molecules on Ru, Rh, Ir and NiAl, derived from measurements (three are those of functionals that match molecular beams, one of them RPBE), the mean absolute error was 0.41 eV (46% of the mean size) in rev-vdW-DF2, 0.50 (55%) in r²SCAN+rVV10, 0.35 (39%) in optB88-vdW and 0.16 (18%) in RPBE. On average rev-vdW-DF2 put the 7 from the gas 0.56 eV (77%) too low, the 5 splittings on the surface 0.29 eV (31%) too low and the 3 recombinations 0.28 eV (22%) too high. In rev-vdW-DF2, 29 differences between them of over 0.2 eV (0.87 on average) were 58% off, and 86% had the right sign. So rev-vdW-DF2 missed our pass mark (0.2 eV and 25%, with differences under 50% off and 85% right in sign). RPBE met it. Trends between faces are barely tested. No measured case had a halogen, a precursor or a large ligand, or was on Mo or a silicide.", "In all 26 whole reactions that were checked against tabulated enthalpies (of metal halides, carbonyls and RuO₄), all four methods put the way from the gaseous precursor to the film too far uphill, by a mean 1.6 to 1.9 eV a molecule (47% to 57% of the mean size). Their spread doesn't show this error, and how it's shared among the steps is unknown.", "That check is of clean faces. Among spectators only two values were checked, water's binding among O on Ru and CO's barrier to burning among O on Rh (with 0.44 of a layer, against the measured 0.5), and the mean absolute error was 0.18 eV (20% of the mean size) in rev-vdW-DF2, 0.33 (37%) in r²SCAN+rVV10, 0.18 (21%) in optB88-vdW and 0.27 (30%) in RPBE. These are too few for a pass.", "A lower arrangement may exist. A fragment that is no step's reactant has seldom had such a start.", "Of 161 random states and tops on covered faces, a search twice as long from another seed found one lower by over 0.1 eV for 29 (18%), by 1.12 eV at most, and only a higher one for 25. It found one for 1 of the 2 that had none.", "In 14 random cases with no spin in the narrower cells, VASP's r²SCAN+rVV10 gave the saddles' heights over their two ends within 0.008 eV of this program's on average (1.0% of their mean size), and 0.04 eV at worst."], "outcome": "The top is a saddle that was converged on DFT's forces, with a negative curvature along its mode. DFT relaxations from its two sides gave the structures before and after it. Those could stop at 0.05 eV/Å, so either may be a shelf and no true minimum.", "top_above_the_reactants_eV": {"covered": {"rev-vdW-DF2": 1.28, "r²SCAN+rVV10": 1.03, "optB88-vdW": 1.44, "RPBE": 2.13, "range": "1.10 eV, 75% of their mean size (0.41 eV without RPBE)"}, "clean": {"rev-vdW-DF2": 0.94, "r²SCAN+rVV10": 0.87, "optB88-vdW": 1.05, "RPBE": 0.96}}, "top_above_the_free_molecule_eV": {"covered": {"rev-vdW-DF2": 0.53, "r²SCAN+rVV10": 0.19, "optB88-vdW": 0.38, "RPBE": 2.55, "range": "2.36 eV, 259% of their mean size (0.34 eV without RPBE)", "signs": "agree"}, "clean": {"rev-vdW-DF2": 0.01, "r²SCAN+rVV10": -0.4, "optB88-vdW": -0.03, "RPBE": 2.49}}, "rise_of_the_top_from_the_clean_face_eV": {"rev-vdW-DF2": 0.53, "r²SCAN+rVV10": 0.6, "optB88-vdW": 0.41, "RPBE": 0.06, "range": "0.54 eV, 135% of their mean size (0.19 eV without RPBE)", "signs": "agree"}, "rates": {"about": "By transition-state theory, at kT/h over the highest in free energy of the top and the two sides, with no tunnelling, diffusion or count of equivalent paths. Where two fragments meet, a constant is per site, and is to be multiplied by both coverages. The adsorbate's atoms vibrate harmonically on a rigid slab, with imaginary modes and those under 50 cm⁻¹ raised to that, which understates the entropy of what is loosely bound. They leave out the layer's own vibrations and the entropy of its arrangements. The products apart have no energy here, so no rise to them is counted.", "°C": [200, 300, 400], "forward": {"rev-vdW-DF2_zero_point_change_to_the_top_eV": -0.18, "rev-vdW-DF2_prefactor_over_the_top_at_300_°C_per_s": "1.8e+12", "log10_rate_constant_per_s": {"rev-vdW-DF2": [0.4, 2.5, 4.0], "r²SCAN+rVV10": [3.2, 4.8, 5.9], "optB88-vdW": [-1.3, 1.1, 2.8], "RPBE": [-8.6, -4.9, -2.3], "range": [11.8, 9.7, 8.2], "range_without_RPBE": [4.5, 3.7, 3.1]}}, "from_the_gas": {"about": "Of an ideal gas that is trapped at every collision, and then either leaves or takes this step, on 15 sites a nm². It assumes a free way to where the path begins, which may be a ready hole in the layer, so the real chance may be orders of magnitude lower.", "collisions_per_site_and_s_at_10_Pa": [4300.0, 3900.0, 3600.0], "log10_chance_per_collision_if_the_way_in_is_free": {"rev-vdW-DF2": [-11.5, -10.6, -9.9], "r²SCAN+rVV10": [-7.8, -7.6, -7.4], "optB88-vdW": [-9.8, -9.2, -8.8], "RPBE": [-33.0, -28.3, -25.0], "range": [25.2, 20.7, 17.6], "range_without_RPBE": [3.7, 3.0, 2.5]}}}, "in_rev-vdW-DF2": {"apart": {"Co(acac)3*": "it lies clear of the slab"}, "along_the_path": {"before": {"eV_against_the_top_on_the_structures_mesh": -1.17, "parting_C2–H4_Å": 1.1, "bonded": "it lies clear of the slab"}, "top": {"eV_against_the_top_on_the_structures_mesh": 0.0, "parting_C2–H4_Å": 1.49, "bonded": "C to 1 Si; H to 1 Si"}, "after": {"eV_against_the_top_on_the_structures_mesh": -1.53, "parting_C2–H4_Å": 2.87, "bonded": "C to 1 Si; H to 1 Co"}}, "at_the_top": {"bonds_to_the_slab_Å": {"C2–Si(s)": [2.38], "H4–Si(s)": [1.73]}, "own_bonds_Å": {"C2–C6": 1.47, "Co1–O7": 1.89, "C6–O7": 1.29, "C6–C8": 1.41, "C8–C10": 1.4, "C10–C11": 1.51, "Co1–O15": 1.89, "C10–O15": 1.28, "C16–C20": 1.51, "Co1–O21": 1.89, "C20–O21": 1.28, "C20–C22": 1.4, "C22–C24": 1.4, "C24–C25": 1.51, "Co1–O29": 1.89, "C24–O29": 1.28, "C30–C34": 1.5, "Co1–O35": 1.89, "C34–O35": 1.28, "C34–C36": 1.4, "C36–C38": 1.4, "C38–C39": 1.51, "Co1–O43": 1.88, "C38–O43": 1.28}, "bader_charge_e": -0.37, "bader_charges_e": {"Co1": 1.44, "C2": -0.22, "C6": 0.74, "O7": -1.06, "C8": -0.06, "C10": 0.76, "C11": 0.01, "O15": -1.05, "C16": 0.02, "C20": 0.75, "O21": -1.06, "C22": -0.06, "C24": 0.76, "C25": 0.02, "O29": -1.06, "C30": 0.01, "C34": 0.75, "O35": -1.06, "C36": -0.05, "C38": 0.76, "C39": 0.02, "O43": -1.05}, "work_function_eV": {"the_layer_alone": 4.39, "with_it": 4.0}, "wavenumbers_cm-1": "1238i 20 25 29 41 44 50 54 62 66 73 76 80 87 89 108 129 152 165 166 187 195 201 231 240 251 259 262 264 267 272 279 320 375 381 386 417 429 433 452 458 461 542 544 554 580 626 638 648 656 660 670 677 686 714 740 758 758 841 934 935 935 936 937 956 985 1002 1002 1004 1007 1008 1011 1015 1016 1016 1018 1070 1164 1182 1183 1253 1262 1267 1333 1339 1343 1344 1345 1358 1399 1401 1403 1404 1413 1417 1420 1420 1423 1425 1426 1433 1454 1458 1492 1509 1512 1520 1544 1556 2940 2941 2949 2951 2957 2999 3001 3004 3010 3012 3014 3036 3039 3046 3051 3051 3074 3112 3113 3116", "to_the_nearest_spectators_Å": ["H3–H(l) 2.10", "H5–H(l) 2.24", "H3–H(l) 2.34"], "structure_Å": "Co1 0.00 0.00 4.87; C2 -2.59 1.63 2.18; H3 -2.28 2.64 2.48; H4 -1.73 1.64 0.96; H5 -3.68 1.53 2.19; C6 -1.91 0.57 2.94; O7 -0.72 0.86 3.34; C8 -2.56 -0.66 3.16; H9 -3.53 -0.81 2.70; C10 -2.06 -1.68 3.99; C11 -2.81 -2.98 4.10; H12 -3.48 -2.93 4.98; H13 -2.11 -3.80 4.26; H14 -3.43 -3.17 3.21; O15 -1.01 -1.59 4.72; C16 -2.81 2.42 6.74; H17 -3.63 2.24 6.02; H18 -2.81 3.48 7.02; H19 -3.03 1.81 7.62; C20 -1.51 1.99 6.12; O21 -1.46 0.75 5.81; C22 -0.47 2.92 5.95; H23 -0.65 3.95 6.27; C24 0.80 2.62 5.45; C25 1.87 3.68 5.41; H26 2.37 3.67 4.42; H27 1.47 4.68 5.61; H28 2.64 3.44 6.16; O29 1.17 1.47 5.01; C30 3.34 -1.94 3.31; H31 4.29 -2.23 3.78; H32 2.91 -2.81 2.79; H33 3.52 -1.17 2.55; C34 2.34 -1.42 4.32; O35 1.34 -0.80 3.81; C36 2.56 -1.66 5.68; H37 3.46 -2.20 5.96; C38 1.69 -1.27 6.70; C39 2.00 -1.61 8.14; H40 1.19 -2.24 8.55; H41 2.03 -0.69 8.74; H42 2.95 -2.14 8.24; O43 0.60 -0.62 6.54; Si(s) -3.04 1.62 -0.16; H(l) -2.53 4.71 2.30; H(l) -5.67 0.54 2.38; H(l) -0.49 4.15 2.34"}}, "notes": ["Co(acac)3* is bound differently on the clean face (C to 1 Si; C to 1 Co; O to 1 Si), so the two faces' values are of unlike states.", "In RPBE the reactant lies above the free molecule at this structure, so barriers and rates from that state mean little there."], "run_times": ["a search for a fragment's layers with the learned potential PET-MAD (224 atoms): 6,232 s on 16 vCPUs (AMD EPYC).", "anneals by molecular dynamics, and relaxations with a learned potential, and not DFT (168 atoms): 100 s on one shared H100.", "relaxations with a learned potential, and not DFT (168 atoms): 1 s on one shared H100.", "rev-vdW-DF2 relaxation of a slab in our DFT code, 4 runs (168 atoms): 196 to 982 s each on 16 vCPUs (AMD EPYC, Intel Xeon).", "rev-vdW-DF2 single point on a slab in our DFT code, with a search for lower electronic states, 3 runs (168 atoms): 81 to 915 s each on 16 vCPUs (AMD EPYC, Intel Xeon).", "a search for a fragment's poses with the learned potential PET-MAD (187 atoms): 3,023 s on 16 vCPUs (AMD EPYC).", "a search for a step's saddles with the learned potential PET-MAD, 2 runs (187 to 211 atoms): 4,091 to 5,002 s each on 16 vCPUs (AMD EPYC).", "a search for a fragment's poses among spectators with the learned potential PET-MAD (211 atoms): 1,624 s on 16 vCPUs (AMD EPYC).", "rev-vdW-DF2 search for a saddle and its ends in our DFT code, with the learned potential PET-MAD choosing the steps (211 atoms): 5,619 s on 16 vCPUs (Intel Xeon).", "r²SCAN+rVV10 single point on a slab in our DFT code, with a search for lower electronic states (168 atoms): 334 s on 16 vCPUs (AMD EPYC).", "optB88-vdW single point on a slab in our DFT code, with a search for lower electronic states (168 atoms): 110 s on 16 vCPUs (AMD EPYC).", "RPBE single point on a slab in our DFT code, with a search for lower electronic states (168 atoms): 176 s on 16 vCPUs (Intel Xeon).", "rev-vdW-DF2 single point on a slab in our DFT code, with a search for lower electronic states (211 atoms): 495 s on 32 vCPUs (Intel Xeon).", "r²SCAN+rVV10 single point on a slab in our DFT code, with a search for lower electronic states (211 atoms): 261 s on 32 vCPUs (Intel Xeon).", "optB88-vdW single point on a slab in our DFT code, with a search for lower electronic states (211 atoms): 276 s on 32 vCPUs (Intel Xeon).", "RPBE single point on a slab in our DFT code, with a search for lower electronic states (211 atoms): 83 s on 32 vCPUs (Intel Xeon).", "rev-vdW-DF2 force constants of an adsorbate by finite differences in our DFT code, 8 runs (211 atoms): 1,115 to 4,245 s each on 16 vCPUs (AMD EPYC, Intel Xeon)."]}